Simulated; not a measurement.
{"formula": "NH4Fe(HCO2)Cl2", "space_group": "C2/c", "property": "magnetic ground state among collinear orders", "method": {"name": "r²SCAN+U+rVV10 (U = 2.5 eV on Fe)", "program": "dft", "known_error": "On oxides and halides with a U in our tests, it told rightly whether a magnet has a net moment or is an antiferromagnet in 158 of 184, missed measured ordered moments by 0.3 μB on average, and gave an order to 10 of 11 that really have none. Its competing phases and elements may have used one too. Put on one zero, their energies agreed within 0.13 meV per atom in nine of ten, but about one magnetic run in fifty ended in another state."}, "notes": ["The moments are spins alone, and a site's is that within a sphere whose radius is about 0.4 of its atom's shortest bond.", "In our tests on oxides, the gap in r²SCAN with a U missed measured ones by 0.5 eV on average, and was about as often too wide as too narrow."], "caution": "Some of these results are doubtful; see the notes after them.", "structure": {"cell": {"a": 7.842, "b": 11.04, "c": 6.912, "beta": 108.2}, "sites": [["N", "4e", 0, 0.3291, 0.25], ["H", "4e", 0, 0.6693, 0.25], ["H", "8f", 0.0182, 0.2757, 0.3779], ["H", "8f", 0.1089, 0.3843, 0.2675], ["Fe", "4a", 0, 0, 0], ["C", "4e", 0, 0.7686, 0.25], ["O", "8f", 0.0071, 0.1799, 0.59], ["Cl", "8f", 0.2326, 0.0466, 0.3324]], "relaxed_in": "r²SCAN+U+rVV10 (U = 2.5 eV on Fe)", "starting_structure": "a measured one from the Crystallography Open Database"}, "values": {"magnetic_order": "ferromagnetic", "kind_of_order_is_decided_in_this_method": false, "net_moment_μB_per_formula_unit": 4.0, "magnetisation_T": 0.33, "site_moments_μB": {"Fe": 3.44, "Cl": 0.06}, "list_of_orders": [{"order": "spins opposed in none of the Fe–Fe pairs at 3.46 Å and all at 6.77 Å", "energy_meV_per_magnetic_atom": -0.5}, {"order": "spins opposed in none of the Fe–Fe pairs at 3.46 Å and half at 6.77 Å", "energy_meV_per_magnetic_atom": -0.3}, {"order": "parallel spins", "energy_meV_per_magnetic_atom": 0}, {"order": "spins opposed in half of the Fe–Fe pairs at 3.46 Å and all at 6.77 Å", "energy_meV_per_magnetic_atom": 0.0}, {"order": "spins opposed in all of the Fe–Fe pairs at 3.46 Å and none at 6.77 Å", "energy_meV_per_magnetic_atom": 0.8}]}, "ground_state": {"method": "r²SCAN+U+rVV10", "program": "dft", "energy_above_hull_meV_per_atom": 47}, "notes_on_the_results": {"notes": ["By their coarse meshes of k-points, the list's energies can be several meV off.", "The magnetic order is undecided, since the lowest states are too close to rank with confidence. One of them has opposed spins and no net moment, and the values are for another.", "No state is clearly lower than this one, of those found from eight collinear starts. The list's distances and energies, per Fe, are from rougher runs with fewer k-points, on the structure relaxed from parallel spins. With the full k-points, and relaxed only where that promised a gain, the best other state lies 0.5 meV per Fe lower. That is so slight that parallel spins are shown by convention. In the rougher runs, an opposed order at +0.9 meV per Fe has a gap in r²SCAN+U+rVV10 that is 0.19 eV wider than parallel spins'. The list leaves out further states, from +0.2 up.", "The electrons with a U may settle in several states, and this is the lowest that a search found in this cell."]}}